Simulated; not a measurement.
{"formula": "K6NiBr8", "space_group": "Fm-3m", "property": "refractive index and optical absorption", "method": {"name": "r²SCAN+U+rVV10 by independent particles, moved to HSE06's gap, without excitons, local fields, phonons or spin–orbit coupling", "program": "dft", "known_error": "We have no test on magnets, and in our tests on 54 other crystals with direct gaps over 1.2 eV, it missed the refractive index measured below the gap by 3% on average."}, "notes": ["In a magnet one shift for all transitions is crude, and those within an ion's own shell, which colour many such crystals, are missing.", "The onsets share the error of HSE06's gap. In our tests on 44 magnetic insulators of 3d metals, HSE06 missed the measured gap, mostly an edge of absorption, by 0.7 eV on average, and was usually too wide.", "The remaining notes are on the crystal's structure and ground state.", "In our tests on five chlorides and bromides, the gap in r²SCAN with a U was up to 1.5 eV too narrow.", "r²SCAN+U+rVV10 can choose the wrong magnetic order, or give one to a crystal that really has none."], "caution": "The crystal's structure or ground state is in some doubt; see the notes after the results.", "values": {"refractive_index_at_long_wavelengths": 1.63, "electronic_permittivity": 2.65, "refractive_index_at_589_nm": 1.66, "abbe_number": 32, "onset_of_direct_absorption_at_1_per_μm_eV": 4.29, "onset_above_band_gap_eV": 0.36, "onset_of_direct_absorption_at_10_per_μm_eV": 4.38, "direct_absorption_at_589_nm_per_μm": 0, "efficiency_of_an_ideal_solar_cell_0.5_μm_thick_by_direct_absorption_percent": 0.0}, "structure": {"cell": {"a": 12.852}, "sites": [["K", "24d", 0, 0.25, 0.25], ["Ni", "4a", 0, 0, 0], ["Br", "8c", 0.25, 0.25, 0.25], ["Br", "24e", 0.2046, 0, 0]], "relaxed_in": "r²SCAN+U+rVV10 (U = 2.4 eV on Ni)", "starting_structure": "a calculated one, made by putting other elements into a structure from the Materials Project or the Crystallography Open Database and relaxing it with the learned potential PET-OMat"}, "ground_state": {"method": "r²SCAN+U+rVV10", "program": "dft", "energy_above_hull_meV_per_atom": 38, "magnetic_order": "ferromagnetic", "kind_of_order_is_decided_in_this_method": false}, "notes_on_the_results": {"notes": ["Every transition is moved up by 0.96 eV, which makes the least direct gap 4.18 eV, as in HSE06. The band gap in HSE06 is 3.94 eV, and without a phonon or the flip of a spin nothing is absorbed between the two.", "The transition across r²SCAN+U+rVV10's least direct gap, at X, is forbidden or nearly so: its Kane energy 2|p|²/m is under 0.01 eV. The first transition at that point whose mean Kane energy is 1 eV or more lies 1.64 eV higher.", "Up to 11 eV, the mean ε₂, smoothed by 0.1 eV, has 5 peaks, of which the lowest in energy and the most prominent are 0.90 at 4.5 eV, 1.8 at 5.9 eV, 3.4 at 8.3 eV and 4.3 at 9.3 eV.", "The remaining notes are on the crystal's structure and ground state.", "The magnetic order is undecided, since the lowest states are too close to rank with confidence. The spins lie 9.1 Å or more apart and hardly couple, so they would be paramagnetic at all but the lowest temperatures."]}, "run_times": {"this_property": ["HSE06 single point with band energies (15 atoms, 2×2×2 k-mesh, bands at 1 k-point, spin-polarised): 27 s on 16 vCPUs (Intel Xeon).", "r²SCAN+U+rVV10 single point with independent-particle optics (15 atoms, 4×4×4 k-mesh, 161 bands, k·p interpolation between the k-points, spin-polarised): 2.4 min on 4 vCPUs (Intel Xeon).", "r²SCAN+U+rVV10 single point with independent-particle optics (15 atoms, 4×4×4 k-mesh, 1 k-point for the optics, 42 empty bands, spin-polarised): 2.1 min on 4 vCPUs (Intel Xeon).", "Together these used 25 vCPU-minutes."]}}